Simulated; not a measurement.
{"formula": "CuAu5In2", "space_group": "Pbam", "property": "relaxed structure and formation energy", "method": {"name": "r²SCAN", "program": "dft", "known_error": "On alloys and other crystals with few anions or none in our tests, it missed measured formation enthalpies by 0.05 eV per atom and volumes by 1.5% on average. Its competing phases and elements may have used any of our builds. Put on one zero, their energies agreed within 0.13 meV per atom in nine of ten, but about one magnetic run in fifty ended in another state."}, "notes": ["DFT took every step of the relaxation. No distortion of lower symmetry was looked for, except any that an order of spins or orbitals brings, so the crystal may be unstable against one.", "The values with spin–orbit coupling rest on a further run, with no atom moved. All the others leave it out.", "The hull is built from a list of measured and predicted phases of these elements, in the same method. Most of those were relaxed by a learned potential and then loosely by DFT, which in a few left the potential's cell as it was.", "In our tests the cohesive energies of 22 transition metals missed by 0.4 eV per atom on average, and a compound carries its elements' errors in proportion.", "The states at the Fermi level are averaged over about 0.1 eV.", "A label such as Au1 counts that element's sites, in the structure's order.", "The formation energy is relative to fcc Cu, fcc Au and tetragonal In.", "Our list of phases has no other structure of this formula, so none was compared."], "caution": "Some of these results are doubtful; see the notes after them.", "values": {"formation_energy_eV_per_atom": -0.112, "energy_above_hull_meV_per_atom": 46, "cohesive_energy_eV_per_atom": 3.34, "band_gap_eV": 0.0, "states_at_fermi_level_per_eV_per_atom": 0.28, "unenhanced_sommerfeld_coefficient_mJ_per_K2_per_mol_of_atoms": 0.65, "density_g_per_cm3": 14.85, "volume_Å3_per_atom": 17.86, "magnetic_order": "none", "formation_energy_with_spin_orbit_eV_per_atom": -0.113, "band_gap_with_spin_orbit_eV": 0.0, "states_at_fermi_level_with_spin_orbit_per_eV_per_atom": 0.29, "dimensions_of_bonding": 3, "is_polar": false, "nearest_neighbours_Å": {"Cu–Au": 2.69, "Au–In": 2.82}, "neighbours": {"Cu": "8 Au (4 at 2.69, 2 at 2.74 and 2 at 2.85 Å) and 4 In at 3.19 Å [distorted cuboctahedron]", "Au1": "2 Cu at 2.85 Å, 4 In at 2.96 Å and 6 Au (4 at 2.98 and 2 at 3.06 Å) [cuboctahedron]", "Au2": "1 Cu at 2.74 Å, 7 Au at 2.87 to 3.34 Å and 4 In (2 at 2.87 and 2 at 2.91 Å) [cuboctahedron]", "Au3": "2 Cu at 2.69 Å, 4 In at 2.82 to 3.04 Å and 7 Au at 2.96 to 3.34 Å", "In": "10 Au at 2.82 to 3.04 Å and 2 Cu at 3.19 Å [cuboctahedron]"}, "shortest_distances_of_other_pairs_Å": {"In–In": 3.8}, "lowest_mixture_of_other_formulas": [{"formula": "AuIn", "space_group": "Cmcm", "share_of_atoms": 0.393, "formation_energy_eV_per_atom": -0.28, "structure_is_from": "our own calculations"}, {"formula": "CuAu2", "space_group": "I4/mmm", "share_of_atoms": 0.375, "formation_energy_eV_per_atom": -0.046, "structure_is_from": "Alexandria"}, {"formula": "Au10In3", "space_group": "P6_3/m", "share_of_atoms": 0.232, "formation_energy_eV_per_atom": -0.131, "structure_is_from": "the Materials Project"}], "energy_above_that_mixture_meV_per_atom": 46}, "structure": {"cell": {"a": 5.694, "b": 11.601, "c": 4.326}, "sites": [["Cu", "2a", 0, 0, 0], ["Au", "2c", 0, 0.5, 0], ["Au", "4g", 0.0122, 0.2363, 0], ["Au", "4h", 0.1997, 0.9033, 0.5], ["In", "4h", 0.2055, 0.6416, 0.5]], "relaxed_in": "r²SCAN", "before_relaxation": {"source": "a calculated one from the Alexandria database", "space_group": "Pbam", "cell": {"a": 5.717, "b": 11.504, "c": 4.499}, "sites": [["Cu", "2a", 0, 0, 0], ["Au", "2c", 0, 0.5, 0], ["Au", "4g", 0.0419, 0.2392, 0], ["Au", "4h", 0.1853, 0.9015, 0.5], ["In", "4h", 0.1886, 0.6417, 0.5]]}}, "notes_on_the_results": {"notes": ["Started from a learned potential's guess instead, DFT relaxes the crystal into another form, which isn't clearly lower.", "No lower state came from starting with parallel spins."]}, "run_times": {"relaxation_and_ground_state": ["The learned potential PET-MAD, first guess at the structure, which DFT may not use (16 atoms): 19 s on 4 vCPUs (AMD EPYC).", "r²SCAN single point, 4 runs (16 atoms): from 11 s (120 k-points, light settings) to 45 s (40 k-points, spin-polarised) on 4 vCPUs, summing to 88 s.", "r²SCAN single point, 6 runs (16 atoms): from 12 s (288 k-points) to 19 s (294 k-points) on 16 vCPUs, summing to 92 s.", "r²SCAN relaxation, 5 runs (16 atoms): from 9 s (60 k-points, 3 steps) to 38 s (288 k-points, 10 steps) on 16 vCPUs, summing to 1.8 min.", "r²SCAN single point with band energies (16 atoms, 180 k-points, bands at 156 k-points): 42 s on 16 vCPUs (Intel Xeon).", "r²SCAN single point with density of states (16 atoms, 64 k-points, 512-point k-mesh for the density of states): 24 s on 16 vCPUs (Intel Xeon).", "r²SCAN+SOC single point with density of states (16 atoms, 64 k-points, 512-point k-mesh for the density of states): 67 s on 16 vCPUs (Intel Xeon).", "Together these used 96 vCPU-minutes."]}}